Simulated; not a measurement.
{"molecule": "Rh(acac)(C2H4)2", "what": "How (acetylacetonato)bis(ethylene)rhodium ionises, takes up an electron and breaks into ions, in the gas", "formula": "C9H15O2Rh", "ligands": {"acac": "acetylacetonato", "C2H4": "ethylene"}, "about": "Each species is calculated as one molecule in vacuum, in its lowest form found. Molecules are chosen to fill series, and some have never been made.", "series": ["The ions of Rh(C2H4)2X, in the gas", "The ions of Rh(acac)(C2H4)ₙ, in the gas", "Ions by the loss of X from Rh(C2H4)2X, in the gas", "Ions by the loss of acac from Rh(acac)(C2H4)ₙ, in the gas", "Ions by the loss of C2H4 from Rh(C2H4)2X, in the gas"], "method": {"program": "PySCF 2.15.1, with density fitting. Our own code converges most of its orbitals, by direct minimisation, moves the atoms, and does some of its sums in a faster order.", "structures": "Relaxed in ωB97X-D3(BJ) and def2-TZVP (def2-SVP on C and H past 12 atoms), with core potentials beyond Kr, and with diffuse s and p functions for an anion. Differences of its forces gave the harmonic vibrations. Hirshfeld's charges and spins rest on spherical, spin-restricted Hartree–Fock atoms in their ground configurations, with fractional fillings.", "search": "A neutral's shapes, conformers and spins were searched with the learned potential OrbMol-v2, and then with DFT. Each ion was relaxed in its likely spins, first in def2-SVP, from the neutral's structure, from forms that the potential proposed and, with up to 8 atoms, from stretched and bent ones. It's the lowest form that any start reached, even if its bonds changed. Other isomers weren't searched for, and may lie lower.", "energies": "Differences of single points on those structures, with all electrons and scalar relativity (X2C), in x2c-TZVPPall with diffuse s, p and d functions (on H, x2c-TZVPall with a diffuse s). Each electronic state is the lowest found in ωB97X-D3(BJ), and the other methods start from it. Open shells are unrestricted, and so is a singlet where that was found to lower it. The main method is ωB97M-V, whose VV10 term is added after convergence, and B2GP-PLYP is a double hybrid. Each species has the spin that is lowest in ωB97M-V, unless all three other functionals put another lower. PBE0, and r²SCAN more so, tend to spread a hole or an extra electron too widely, which makes such ions too stable. An anion counts only if it holds its electron, in ωB97M-V and at its own structure, since the energy of one that doesn't depends on the basis.", "shared_terms": "Every method's value includes the same spin–orbit shift, from two-component X2C with Boettger's screening, in a split-valence basis, with 30% exact and 70% non-collinear Slater exchange, whose spin part is scaled where a transition metal's spin would otherwise change. In tests that scaling itself lowered a state by up to 0.14 eV (2% of an ionisation energy), and which states had it isn't recorded. The shift can also miss much of a degenerate level's lowering, which matters most in small radicals of heavy metals. Adiabatic values and thresholds are for 0 K, with the same unscaled zero-point energies. Vertical ones have none. An affinity is positive where the anion lies below the neutral.", "neutrals_whose_search_was_refined_in_PBE0-D3(BJ)_in_dft": ["Rh(acac)(C2H4)2", "Rh(C2H4)2", "acac", "Rh(acac)(C2H4)", "C2H4"]}, "checks_against_measurements": ["On 24 measured vertical ionisation energies of transition metals' compounds (d⁰ and d¹⁰ halides and oxides, metallocenes and two carbonyls), ωB97M-V is off by a mean of 0.22 eV (2.3%), which passes the limit of 5% that was set beforehand, as do its trends. It had no case like this one, so this counts as unchecked.", "On 23 measured adiabatic ionisation energies of transition metals' compounds (small oxides, carbonyls, Cp compounds and three monofluorides), ωB97M-V is off by a mean of 0.22 eV (2.9%), which passes the limit of 5% that was set beforehand, as do its trends. It had no case like this one, so this counts as unchecked.", "On 36 measured adiabatic electron affinities of transition metals' compounds (mostly oxides and carbonyls, with only two halides), ωB97M-V is off by a mean of 0.20 eV (9.8%), which passes the limit of 12% that was set beforehand, as do its trends. It had no case like this one, so this counts as unchecked.", "On 14 measured vertical detachment energies (two thirds of them of metal halides' closed-shell anions), ωB97M-V is off by a mean of 0.13 eV (2.7%), but that is too few to judge. It gave no value for 1 more. Its mean signed error is -2.0%, and its largest is 0.22 eV. Its differences between related molecules are 17% off, and 5 of the 5 that are clearly not zero have the right sign. The other methods' mean errors are PBE0-D3(BJ) 11.1% on 14, r²SCAN-D4 15.0% on 14, B2GP-PLYP-D3(BJ) 5.4% on 14, CCSD(T) 1.2% on 14.", "On 16 measured thresholds of dissociative ionisation (of halomethanes, three hydrides and three carbonyls), ωB97M-V is off by a mean of 0.25 eV (2.1%), which passes the limit of 3% that was set beforehand, as do its trends. It had no case like this one, so this counts as unchecked.", "Vertical affinities and the other thresholds have no check of their own."], "check_of_the_search": "120 of these molecules, of up to 25 atoms, were drawn at random and calculated again from other starts, with twice the search. Of 63 main-group ones, 59 kept their ionisation energies and adiabatic affinity within 0.05 eV (about 0.5% of an ionisation energy), and in 1 a value changed by over 0.2 eV or only one search found the ion. Of 57 with a transition metal, 54 kept their ionisation energies and adiabatic affinity within 0.05 eV (about 0.5% of an ionisation energy), and in none a value changed by over 0.2 eV or only one search found the ion.", "check_in_a_second_code": "Psi4 1.11 repeated ωB97M-V's single points for 56 small molecules drawn at random, from its own first guess and with no search for the electronic state. Of 99 adiabatic ionisation energies and affinities, 88 agree within 0.02 eV (about 0.2% of an ionisation energy, or 1% of an affinity), and 9 differ by over 0.1 eV. In 8 of those Psi4's total energies are the higher, as they would be if it stopped in a higher state. The median difference is 0.3 meV. ", "doubts": ["Some of these results are doubtful; see the notes after them."], "ionisation": {"vertical_ionisation_energy": {"eV": {"ωB97M-V": 7.37, "PBE0-D3(BJ)": 7.25, "r²SCAN-D4": 7.21, "B2GP-PLYP-D3(BJ)": 7.6}, "agreement": "They agree on its sign, and span 0.39 eV (5% of ωB97M-V's).", "of_which_eV": {"spin–orbit": -0.01}}, "adiabatic_ionisation_energy": {"eV": {"ωB97M-V": 7.06, "PBE0-D3(BJ)": 7.05, "r²SCAN-D4": 7.07, "B2GP-PLYP-D3(BJ)": 7.4}, "agreement": "They agree on its sign, and span 0.35 eV (5% of ωB97M-V's).", "of_which_eV": {"zero-point": 0.0, "spin–orbit": -0.02}}, "the_ion's_relaxation_from_the_neutral's_structure_in_ωB97M-V_eV": -0.3, "the_orbital_that_is_emptied_in_ωB97M-V": {"percent_on": {"Rh 4d": 86, "O 2p": 5, "Rh 5s": 4}, "rms_radius_Å": 1.2, "without_that_electron_it_is_a": "doublet"}}, "attachment": {"adiabatic_electron_affinity": {"eV": {"ωB97M-V": 0.35, "PBE0-D3(BJ)": 0.33, "r²SCAN-D4": 0.34, "B2GP-PLYP-D3(BJ)": 0.21}, "agreement": "They agree on its sign, and span 0.14 eV (40% of ωB97M-V's).", "of_which_eV": {"zero-point": 0.16, "spin–orbit": 0.01}}, "anion's_vertical_detachment_energy": {"eV": {"ωB97M-V": 2.53, "PBE0-D3(BJ)": 2.45, "r²SCAN-D4": 2.34, "B2GP-PLYP-D3(BJ)": 2.77}, "agreement": "They agree on its sign, and span 0.43 eV (17% of ωB97M-V's).", "of_which_eV": {"spin–orbit": -0.06}}, "the_extra_electron's_orbital_in_the_relaxed_anion_in_ωB97M-V": {"percent_on": {"Rh 4d": 69, "C 2p": 12, "O 2p": 9, "Rh 5s": 5}, "rms_radius_Å": 1.5, "note": "One of the two states is a broken-symmetry singlet, which can make this orbital too local.", "without_that_electron_it_is_a": "singlet"}, "notes": ["At the neutral's structure, Rh(acac)(C2H4)2⁻ isn't bound in these calculations, so no vertical affinity is given."]}, "breaking": {"a_threshold_is": "The least energy that an electron has to bring, for two parts at rest in their lowest forms. An ion can appear later than that, since no barrier or rate of breaking is calculated, and attachment happens only at the molecule's resonances, which aren't calculated either. A negative threshold means that the step gives out energy. To break a bond into neutrals or an ion pair, an electron usually has to excite the molecule first, which can take several eV more than the energy given. Only the breaks that are listed were calculated, and another, such as one within a ligand or the loss of H2 or HX, may need less.", "breaks": [{"parts": [{"species": "Rh(C2H4)2", "name": "bis(ethylene)rhodium", "spins": {"Rh(C2H4)2": "doublet", "Rh(C2H4)2⁺": "singlet", "Rh(C2H4)2⁻": "singlet"}, "in_ωB97M-V_eV": {"adiabatic ionisation energy": 6.96, "adiabatic electron affinity": 0.9}}, {"species": "acac", "name": "the neutral radical of the acetylacetonato ligand", "spins": {"acac": "doublet", "acac⁺": "singlet", "acac⁻": "singlet"}, "in_ωB97M-V_eV": {"adiabatic ionisation energy, to acac⁺ (rearranged)": 8.28, "adiabatic electron affinity": 2.71}, "notes": ["acac⁺ has 1 new O–C contact at a bonding distance (1.54 Å).", "In the search's def2-SVP, the lowest form with the neutral's bonds is a triplet 1.3 eV higher, which may not be a minimum."]}], "thresholds": [{"bond dissociation energy at 0 K": "Rh(acac)(C2H4)2 → Rh(C2H4)2 + acac", "eV": {"ωB97M-V": 3.62, "PBE0-D3(BJ)": 3.62, "r²SCAN-D4": 3.9, "B2GP-PLYP-D3(BJ)": 3.96}, "agreement": "They agree on its sign, and span 0.34 eV (9% of ωB97M-V's).", "of_which_eV": {"zero-point": -0.22, "spin–orbit": 0.0}}, {"dissociative ionisation": "e⁻ + Rh(acac)(C2H4)2 → Rh(C2H4)2⁺ + acac + 2 e⁻", "eV": {"ωB97M-V": 10.58, "PBE0-D3(BJ)": 10.5, "r²SCAN-D4": 10.69, "B2GP-PLYP-D3(BJ)": 10.81}, "agreement": "They agree on its sign, and span 0.31 eV (3% of ωB97M-V's).", "of_which_eV": {"zero-point": -0.15, "spin–orbit": 0.0}, "dissociation_energy_of_Rh(acac)(C2H4)2⁺_into_these_in_ωB97M-V_eV": 3.52}, {"dissociative ionisation": "e⁻ + Rh(acac)(C2H4)2 → Rh(C2H4)2 + acac⁺ (rearranged) + 2 e⁻", "eV": {"ωB97M-V": 11.91, "PBE0-D3(BJ)": 11.99, "r²SCAN-D4": 12.32, "B2GP-PLYP-D3(BJ)": 12.28}, "agreement": "They agree on its sign, and span 0.41 eV (3% of ωB97M-V's).", "of_which_eV": {"zero-point": -0.19, "spin–orbit": 0.0}, "dissociation_energy_of_Rh(acac)(C2H4)2⁺_into_these_in_ωB97M-V_eV": 4.84}, {"dissociative attachment": "e⁻ + Rh(acac)(C2H4)2 → Rh(C2H4)2⁻ + acac", "eV": {"ωB97M-V": 2.72, "PBE0-D3(BJ)": 2.63, "r²SCAN-D4": 2.74, "B2GP-PLYP-D3(BJ)": 2.66}, "agreement": "They agree on its sign, and span 0.11 eV (4% of ωB97M-V's).", "of_which_eV": {"zero-point": -0.29, "spin–orbit": 0.0}, "dissociation_energy_of_Rh(acac)(C2H4)2⁻_into_these_in_ωB97M-V_eV": 3.07}, {"dissociative attachment": "e⁻ + Rh(acac)(C2H4)2 → Rh(C2H4)2 + acac⁻", "eV": {"ωB97M-V": 0.91, "PBE0-D3(BJ)": 0.93, "r²SCAN-D4": 1.19, "B2GP-PLYP-D3(BJ)": 1.15}, "agreement": "They agree on its sign, and span 0.28 eV (31% of ωB97M-V's).", "of_which_eV": {"zero-point": -0.21, "spin–orbit": 0.0}, "dissociation_energy_of_Rh(acac)(C2H4)2⁻_into_these_in_ωB97M-V_eV": 1.26}, {"ion pair": "e⁻ + Rh(acac)(C2H4)2 → Rh(C2H4)2⁺ + acac⁻ + e⁻", "eV": {"ωB97M-V": 7.87, "PBE0-D3(BJ)": 7.82, "r²SCAN-D4": 7.99, "B2GP-PLYP-D3(BJ)": 8.01}, "agreement": "They agree on its sign, and span 0.19 eV (2% of ωB97M-V's).", "of_which_eV": {"zero-point": -0.14, "spin–orbit": 0.0}}]}, {"parts": [{"species": "Rh(acac)(C2H4)", "name": "(acetylacetonato)(ethylene)rhodium", "spins": {"Rh(acac)(C2H4)": "singlet", "Rh(acac)(C2H4)⁺": "doublet", "Rh(acac)(C2H4)⁻": "doublet"}, "in_ωB97M-V_eV": {"adiabatic ionisation energy": 7.01, "adiabatic electron affinity": 1.05}}, {"species": "C2H4", "name": "ethylene", "spins": {"C2H4": "singlet", "C2H4⁺": "doublet"}, "in_ωB97M-V_eV": {"adiabatic ionisation energy": 10.23}, "notes": ["No form of C2H4⁻ was found that holds its electron and lies less than 1 eV above C2H4, in ωB97X-D3(BJ) and without zero-point energy."]}], "thresholds": [{"bond dissociation energy at 0 K": "Rh(acac)(C2H4)2 → Rh(acac)(C2H4) + C2H4", "eV": {"ωB97M-V": 1.63, "PBE0-D3(BJ)": 1.77, "r²SCAN-D4": 1.93, "B2GP-PLYP-D3(BJ)": 1.97}, "agreement": "They agree on its sign, and span 0.34 eV (21% of ωB97M-V's).", "of_which_eV": {"zero-point": -0.13, "spin–orbit": -0.01}}, {"dissociative ionisation": "e⁻ + Rh(acac)(C2H4)2 → Rh(acac)(C2H4)⁺ + C2H4 + 2 e⁻", "eV": {"ωB97M-V": 8.64, "PBE0-D3(BJ)": 8.71, "r²SCAN-D4": 8.83, "B2GP-PLYP-D3(BJ)": 9.13}, "agreement": "They agree on its sign, and span 0.49 eV (6% of ωB97M-V's).", "of_which_eV": {"zero-point": -0.11, "spin–orbit": -0.04}, "dissociation_energy_of_Rh(acac)(C2H4)2⁺_into_these_in_ωB97M-V_eV": 1.58}, {"dissociative ionisation": "e⁻ + Rh(acac)(C2H4)2 → Rh(acac)(C2H4) + C2H4⁺ + 2 e⁻", "eV": {"ωB97M-V": 11.86, "PBE0-D3(BJ)": 11.98, "r²SCAN-D4": 12.09, "B2GP-PLYP-D3(BJ)": 12.25}, "agreement": "They agree on its sign, and span 0.39 eV (3% of ωB97M-V's).", "of_which_eV": {"zero-point": -0.19, "spin–orbit": -0.01}, "dissociation_energy_of_Rh(acac)(C2H4)2⁺_into_these_in_ωB97M-V_eV": 4.8}, {"dissociative attachment": "e⁻ + Rh(acac)(C2H4)2 → Rh(acac)(C2H4)⁻ + C2H4", "eV": {"ωB97M-V": 0.58, "PBE0-D3(BJ)": 0.75, "r²SCAN-D4": 0.92, "B2GP-PLYP-D3(BJ)": 1.01}, "agreement": "They agree on its sign, and span 0.43 eV (74% of ωB97M-V's).", "of_which_eV": {"zero-point": -0.25, "spin–orbit": -0.05}, "dissociation_energy_of_Rh(acac)(C2H4)2⁻_into_these_in_ωB97M-V_eV": 0.93}, {"ion pair": "e⁻ + Rh(acac)(C2H4)2 → Rh(acac)(C2H4)⁻ + C2H4⁺ + e⁻", "eV": {"ωB97M-V": 10.81, "PBE0-D3(BJ)": 10.96, "r²SCAN-D4": 11.09, "B2GP-PLYP-D3(BJ)": 11.29}, "agreement": "They agree on its sign, and span 0.48 eV (4% of ωB97M-V's).", "of_which_eV": {"zero-point": -0.31, "spin–orbit": -0.05}}]}], "notes": ["In ωB97M-V the lowest dissociative ionisation here is e⁻ + Rh(acac)(C2H4)2 → Rh(acac)(C2H4)⁺ + C2H4 + 2 e⁻, at 8.64 eV. It's the lowest in the other methods too.", "In ωB97M-V the lowest dissociative attachment here is e⁻ + Rh(acac)(C2H4)2 → Rh(acac)(C2H4)⁻ + C2H4, at 0.58 eV. It's the lowest in the other methods too."]}, "structures": [{"species": "Rh(acac)(C2H4)2", "spin": "singlet", "in_ωB97X-D3(BJ)": {"parts": [{"part": "Rh", "count": 1, "Hirshfeld_charge_e": 0.36}, {"part": "acac", "count": 1, "distances_Å": {"Rh–O": [2.047, 2.048]}, "Hirshfeld_charge_e": -0.23}, {"part": "C2H4", "count": 2, "distances_Å": {"Rh–C": [2.105, 2.106]}, "Hirshfeld_charge_e": -0.07}], "angles_degrees": {"C2H4–Rh–C2H4": [97], "C2H4–Rh–O": [86, 177], "O–Rh–O": [91]}, "zero_point_energy_eV": 6.109, "atoms_Å": "Rh 0.000 0.000 0.000; C 1.562 2.617 3.081; C 1.498 1.467 2.103; O 0.431 1.417 1.414; C 2.580 0.571 2.028; C 2.673 -0.544 1.175; C 3.915 -1.403 1.221; O 1.795 -0.925 0.338; H 0.701 2.554 3.764; H 1.469 3.564 2.526; H 2.492 2.627 3.665; H 3.425 0.758 2.692; H 4.377 -1.415 0.221; H 4.649 -1.049 1.957; H 3.626 -2.438 1.459; C -1.418 1.368 -0.744; C -2.013 0.570 0.237; H -1.042 2.364 -0.486; H -1.646 1.214 -1.802; H -2.715 -0.222 -0.039; H -2.105 0.940 1.264; C -0.023 -1.020 -1.841; C -0.619 -1.819 -0.861; H -0.633 -0.518 -2.598; H 1.025 -1.178 -2.114; H -0.038 -2.604 -0.365; H -1.704 -1.955 -0.835"}}, {"species": "Rh(acac)(C2H4)2⁺", "spin": "doublet", "⟨S²⟩_in_ωB97M-V": 0.75, "spins_relaxed": ["doublet", "quartet"], "starts_relaxed": {"by the learned potential": 34, "by DFT": 3}, "in_ωB97X-D3(BJ)": {"parts": [{"part": "Rh", "count": 1, "Hirshfeld_charge_e": 0.61, "Hirshfeld_spin": 0.95}, {"part": "acac", "count": 1, "distances_Å": {"Rh–O": [1.98, 1.98]}, "Hirshfeld_charge_e": 0.02, "Hirshfeld_spin": 0.04}, {"part": "C2H4", "count": 2, "distances_Å": {"Rh–C": [2.227, 2.228]}, "Hirshfeld_charge_e": 0.19, "Hirshfeld_spin": 0.01}], "angles_degrees": {"C2H4–Rh–C2H4": [98], "C2H4–Rh–O": [85, 178], "O–Rh–O": [93]}, "zero_point_energy_eV": 6.112, "atoms_Å": "Rh 0.000 0.000 0.000; C 1.475 2.596 3.044; C 1.451 1.448 2.077; O 0.377 1.379 1.369; C 2.534 0.563 1.998; C 2.631 -0.541 1.141; C 3.854 -1.411 1.156; O 1.734 -0.910 0.293; H 0.612 2.513 3.723; H 1.364 3.538 2.486; H 2.401 2.624 3.631; H 3.376 0.749 2.662; H 4.309 -1.409 0.153; H 4.593 -1.074 1.893; H 3.557 -2.447 1.379; C -1.539 1.435 -0.732; C -2.123 0.636 0.222; H -1.097 2.397 -0.455; H -1.712 1.259 -1.798; H -2.776 -0.194 -0.059; H -2.152 0.956 1.269; C -0.037 -1.112 -1.929; C -0.612 -1.910 -0.968; H -0.652 -0.562 -2.647; H 1.030 -1.201 -2.157; H -0.008 -2.642 -0.422; H -1.699 -2.015 -0.897"}}, {"species": "Rh(acac)(C2H4)2⁻", "spin": "doublet", "⟨S²⟩_in_ωB97M-V": 0.76, "starts_relaxed": {"by the learned potential": 30, "by DFT": 3}, "in_ωB97X-D3(BJ)": {"parts": [{"part": "Rh", "count": 1, "Hirshfeld_charge_e": 0.33, "Hirshfeld_spin": 0.93}, {"part": "acac", "count": 1, "distances_Å": {"Rh–O": [2.217, 2.338]}, "Hirshfeld_charge_e": -0.58, "Hirshfeld_spin": 0.08}, {"part": "C2H4", "count": 2, "distances_Å": {"Rh–C": [2.095, 2.119]}, "Hirshfeld_charge_e": -0.38, "Hirshfeld_spin": -0.01}], "angles_degrees": {"C2H4–Rh–C2H4": [133], "C2H4–Rh–O": [93, 113], "O–Rh–O": [85]}, "zero_point_energy_eV": 5.951, "atoms_Å": "Rh 0.000 0.000 0.000; C 3.949 -0.830 -2.241; C 2.581 -1.036 -1.586; O 2.072 -0.013 -1.083; C 2.047 -2.354 -1.624; C 0.812 -2.813 -1.100; C 0.488 -4.295 -1.291; O -0.067 -2.160 -0.494; H 3.850 -0.074 -3.037; H 4.372 -1.752 -2.668; H 4.645 -0.426 -1.488; H 2.665 -3.107 -2.120; H 0.330 -4.754 -0.301; H -0.458 -4.383 -1.848; H 1.276 -4.847 -1.825; C -0.712 1.716 -0.967; C -0.965 0.584 -1.795; H 0.110 2.401 -1.213; H -1.545 2.201 -0.438; H -1.987 0.189 -1.885; H -0.325 0.389 -2.665; C 0.947 -0.316 1.870; C 0.666 1.067 1.675; H 0.337 -0.905 2.569; H 1.970 -0.690 1.733; H -0.149 1.543 2.241; H 1.476 1.758 1.407"}}], "notes_on_the_results": {"doubts": ["The methods disagree on the spin of Rh(C2H4)2⁺: the triplet is lower in ωB97M-V, by up to 0.07 eV. The relaxed Rh(C2H4)2⁺ is taken as the singlet in every method.", "In ωB97M-V, Rh(acac)(C2H4)2 at the anion's structure is a mixture of spins (⟨S²⟩ is 0.23, against 0.00 for a pure singlet), and no energy is corrected for that."]}, "run_times": ["ωB97X-D3(BJ) relaxations of a neutral species, with its vibrations, and its single points in four functionals and with spin–orbit coupling, and its ions at that structure, its Hartree–Fock orbitals and its dipole in small fields, in PySCF, 2 runs (21 to 27 atoms): 1,237 to 1,349 s each on 16 vCPUs (AMD EPYC, Intel Xeon).", "search over the ions' shapes, conformers and spins, with the learned potential OrbMol-v2, 5 runs (6 to 27 atoms): 25 to 151 s each on 4 vCPUs (AMD EPYC, Intel Xeon).", "ωB97X-D3(BJ) relaxations of a cation, with its vibrations, and its single points in four functionals and with spin–orbit coupling, in PySCF, 2 runs (21 to 27 atoms): 892 to 3,094 s each on 16 vCPUs (AMD EPYC, Intel Xeon).", "ωB97X-D3(BJ) relaxations of an anion, with its vibrations, and its single points in four functionals and with spin–orbit coupling, in PySCF, 2 runs (21 to 27 atoms): 2,542 to 4,067 s each on 16 vCPUs (AMD EPYC).", "ωB97X-D3(BJ) relaxations of a neutral species, with its vibrations, and its single points in four functionals and with spin–orbit coupling, and its ions at that structure, its Hartree–Fock orbitals and its dipole in small fields, in PySCF, 2 runs (13 to 14 atoms): 599 to 653 s each on 8 vCPUs (AMD EPYC).", "ωB97X-D3(BJ) relaxations of a cation, with its vibrations, and its single points in four functionals and with spin–orbit coupling, in PySCF, 2 runs (13 to 14 atoms): 370 to 431 s each on 8 vCPUs (AMD EPYC, Intel Xeon).", "ωB97X-D3(BJ) relaxations of an anion, with its vibrations, and its single points in four functionals and with spin–orbit coupling, in PySCF, 2 runs (13 to 14 atoms): 382 to 517 s each on 8 vCPUs (AMD EPYC, Intel Xeon).", "ωB97X-D3(BJ) relaxations of a neutral species, with its vibrations, and its single points in four functionals and with spin–orbit coupling, and its ions at that structure, its Hartree–Fock orbitals and its dipole in small fields, in PySCF (6 atoms): 58 s on 4 vCPUs (AMD EPYC).", "ωB97X-D3(BJ) relaxations of a cation, with its vibrations, and its single points in four functionals and with spin–orbit coupling, in PySCF (6 atoms): 63 s on 4 vCPUs (AMD EPYC).", "ωB97X-D3(BJ) relaxations of an anion, in PySCF (6 atoms): 246 s on 4 vCPUs (Intel Xeon).", "a repeat of two charges' ωB97M-V single points, for the orbital between them, in PySCF (27 atoms): 751 s on 16 vCPUs (AMD EPYC)."]}